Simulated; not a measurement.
{"formula": "SbO2", "space_group": "C2/c", "property": "point defect", "of": {"defect": "F on O's site", "site": ["O", "8f", 0.1924, 0.4483, 0.6761]}, "method": {"name": "DD-RSH-CAM supercell at one k-point, with the atoms held where r²SCAN left them after a search in PBEsol, and corrected for its size", "program": "VASP 6.6.1, with our DFT code for the band gap and the permittivities, and pydefect 0.10.1 for the correction", "known_error": "Seventeen donors' levels were 0.19 eV from measured ones on average, but the six deeper than 0.1 eV were 0.4 off and the worst 1.7."}, "notes": ["Charges from +1 to −1 were calculated, in a supercell of 72 atoms whose images lie 10.2 Å apart. There, at one mean-value k-point, away from Γ, VASP relaxed eleven defect structures with PBEsol, and then, with r²SCAN, the best at each charge that the defect held. A relaxation stops, often at its first step in the second functional, once it is predicted to gain under 4 meV more in the first or 8 meV in the second, and that gain is counted. One that runs out of steps may have up to 50 meV left. The size correction (after Kumagai and Oba) uses a static permittivity of 12 to 31 by axis. Of two sites it is on the one that is lowest at a charge of +1, by 0.23 eV in PBEsol. Its other charges were started only there, and on another site its levels may differ.", "VASP then ran DD-RSH-CAM on four of the defect's structures and on the perfect cell, with the atoms held. Those are the states that were stable in r²SCAN or might become so, and the hybrid hasn't tested any other charge. The valence-band top is the perfect cell's highest level, moved by r²SCAN's step from its k-point to the true top, and the gap of 4.2 eV is DD-RSH-CAM's by our DFT code. These values leave out spin–orbit coupling, which hardly changes the ground state's gap. DD-RSH-CAM's share of exact exchange falls from 100% at short range to 21% at long range, which is the inverse of the crystal's electronic permittivity, and is half way between at 0.3 Å.", "Only the nearest neighbours are listed, so longer bonds may be left out.", "In our tests on nine oxides of Zn, Cd or main-group metals, DD-RSH-CAM's gap was always wider than the measured one, by 0.7 eV on average. So this gap may be too wide, and levels may lie nearer one edge or both than is given.", "The remaining notes are on the crystal's structure and ground state.", "The gap in r²SCAN is typically 20 to 30% too narrow, by our tests."], "caution": "Some of these results are doubtful; see the notes after them.", "values": {"host_band_gap_eV": 4.24, "stable_charges": [1, -1], "transition_levels": [{"charges": "+1/-1", "above_valence_band_eV": 3.41, "below_conduction_band_eV": 0.83}]}, "structure": {"cell": {"a": 12.127, "b": 4.864, "c": 5.406, "beta": 104.21}, "sites": [["Sb", "4c", 0.25, 0.25, 0], ["Sb", "4e", 0, 0.2124, 0.25], ["O", "8f", 0.0938, 0.0876, 0.9657], ["O", "8f", 0.1924, 0.4483, 0.6761]], "relaxed_in": "r²SCAN", "starting_structure": "a measured one from the Crystallography Open Database"}, "ground_state": {"method": "r²SCAN", "program": "our DFT code", "energy_above_hull_meV_per_atom": 0, "magnetic_order": "none"}, "notes_on_the_results": {"notes": ["As the Fermi level rises through the gap, the defect's charge goes from +1 to −1. (+1/−1) lies 3.41 eV above the valence-band top and 0.83 eV below the conduction-band bottom. It takes more than one electron at once (negative U), and there the charge 0 lies 0.30 eV higher.", "Counting from the valence-band top, the study from r²SCAN's energies, in HSE06's gap of 3.5 eV, has (+1/0) at 2.79 eV; (0/−1) unsettled at 3.05 eV. That puts (+1/0) 0.72 eV below HSE06's conduction-band bottom. That study's energy at a charge of 0 isn't plain r²SCAN's, whose self-interaction tends to spread a carrier. The trapped electron's energy is taken from its orbital, as calculated in the same structure without that carrier. Not all of that study's levels are settled.", "At a charge of +1, it has 2 Sb at 2.10 Å, where O had 2 Sb at 1.97 Å. At a charge of −1, it has 1 Sb at 1.95 Å, where O had 2 Sb at 1.97 Å (of which 1 Sb is now 2.54 Å away), and lies 0.6 Å off the site.", "At a charge of −1, DD-RSH-CAM leaves a force of 1.0 eV/Å, net of any in the perfect cell, on an atom, so that state might gain up to some tenths of an eV by relaxing. With self-interaction taken out, the study in r²SCAN traps an electron 0.72 eV from the conduction-band bottom, at a charge of 0. Methods can differ by half an eV or more on such a carrier, even on one structure."]}, "run_times": {"this_property": ["Our DFT code, r²SCAN DFPT permittivity and Born charges with their ground state (12 atoms, 100 k-points, further k-points of its own for the field's response): 13 s on 16 vCPUs (AMD EPYC).", "Our DFT code, RPA@r²SCAN dielectric matrix at one q-point with its ground state (12 atoms, 6 k-points, 645 empty bands, 150 eV screening cutoff): 11 s on 16 vCPUs (Intel Xeon).", "Our DFT code, DD-RSH-CAM single point (12 atoms, 60 k-points): 23 s on 16 vCPUs (AMD EPYC).", "Our DFT code, DD-RSH-CAM's screened stand-in single point with band energies (12 atoms, 60 k-points, bands at 3 k-points): 60 s on 16 vCPUs (Intel Xeon).", "Our DFT code, r²SCAN single point (12 atoms, 60 k-points): 4 s on 4 vCPUs (AMD EPYC).", "Our DFT code, HSE06 single point with band energies (12 atoms, 60 k-points, bands at 3 k-points): 2.5 min on 16 vCPUs (Intel Xeon).", "Our DFT code, r²SCAN single point with band energies (12 atoms, 120 k-points, bands at 4 k-points): 8 s on 4 vCPUs (AMD EPYC).", "Our DFT code, r²SCAN DFPT Γ-point phonons, permittivity and Born charges with their ground state (12 atoms, 100 k-points, further k-points of its own for the field's response): 26 s on 16 vCPUs (AMD EPYC).", "pydefect, finite-size charge corrections, 21 runs: 1 to 3 s each on 4 vCPUs (AMD EPYC), summing to 42 s.", "Its runs, timed or not, include those on the perfect crystal, and the semilocal search for the defect's structures."]}}